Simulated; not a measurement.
{"formula": "AsO2", "space_group": "Pc", "property": "Bader charges", "method": {"name": "r²SCAN+rVV10, with Bader's analysis of the density", "program": "our DFT code", "known_error": "In our tests on over 100 crystals, our DFT code's and VASP's mean charges of an element differed by 0.01 e in the median, and by about 0.3 e at most, in perchlorates, where our DFT code's match a calculation with all the electrons."}, "notes": ["Sites are numbered by element in the order of the structure's list, and are given only where an element's atoms differ by 0.05 e or more.", "A Bader charge is not an oxidation state: in a salt it's usually smaller, and in an alloy it also counts how the atoms share the space.", "Our own script averages the atoms' charges, and gives any maximum of the density on a bond between two like atoms of a non-metal or metalloid to those atoms.", "The remaining notes are on the crystal's structure and ground state.", "The gap in r²SCAN+rVV10 is typically 20 to 30% too narrow, by our tests."], "values": {"mean_charges_e": {"As": 2.39, "O": -1.19}, "charges_of_unlike_sites_e": {"As1": 2.84, "As2": 1.93, "O1": -1.16, "O2": -1.21, "O3": -1.18, "O4": -1.22}, "mean_basin_volumes_Å3": {"As": 11.9, "O": 14.8}}, "structure": {"cell": {"a": 4.765, "b": 4.883, "c": 8.23, "beta": 119.64}, "sites": [["As", "2a", 0, 0.0832, 0], ["As", "2a", 0.4096, 0.3477, 0.4203], ["O", "2a", 0.0105, 0.3016, 0.8523], ["O", "2a", 0.066, 0.2445, 0.2018], ["O", "2a", 0.2512, 0.1987, 0.5599], ["O", "2a", 0.6165, 0.0284, 0.4163]], "relaxed_in": "r²SCAN+rVV10", "starting_structure": "a calculated one from the Alexandria database"}, "ground_state": {"method": "r²SCAN+rVV10", "program": "our DFT code", "energy_above_hull_meV_per_atom": 50, "magnetic_order": "none"}, "notes_on_the_results": {"notes": ["The remaining notes are on the crystal's structure and ground state.", "The crystal lies 50 meV per atom above another structure of this formula, a measured one (COD 9007637) in space group Pnma."]}, "run_times": {"this_property": ["Our DFT code, r²SCAN+rVV10 single point with Bader charges (12 atoms, 252 k-points): 11 s on 16 vCPUs (AMD EPYC)."]}}